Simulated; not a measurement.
{"formula": "La2ScSn2", "space_group": "P4/mbm", "property": "relaxed structure and formation energy", "method": {"name": "r²SCAN", "program": "dft", "known_error": "On alloys and other crystals with few anions or none in our tests, it missed measured formation enthalpies by 0.05 eV per atom and volumes by 1.5% on average. Its competing phases and elements may have used any of our builds. Put on one zero, their energies agreed within 0.13 meV per atom in nine of ten, but about one magnetic run in fifty ended in another state."}, "notes": ["A learned potential took the relaxation's first steps, and DFT finished it. No distortion of lower symmetry was looked for, except any that an order of spins or orbitals brings, so the crystal may be unstable against one.", "The values with spin–orbit coupling rest on a further run, with no atom moved and the spins started along c. All the others leave it out.", "The hull is built from a list of measured and predicted phases of these elements, in the same method. Most of those were relaxed by a learned potential and then loosely by DFT, which in a few left the potential's cell as it was.", "In our tests the cohesive energies of 22 transition metals missed by 0.4 eV per atom on average, and a compound carries its elements' errors in proportion.", "The states at the Fermi level are averaged over about 0.1 eV.", "The formation energy is relative to double hcp La, hcp Sc (ferromagnetic in r²SCAN, unlike the real metal; the moments lower that metal by about 40 meV per Sc atom) and grey Sn.", "Our list of phases has no other structure of this formula, so none was compared.", "r²SCAN puts grey tin, the reference for Sn, about 0.1 eV per atom too far below white tin, the metal (against the real difference in Mehl et al., arXiv:2010.07168). So a metal's formation energy can be about 0.1 eV too high for each Sn atom, as our fit to measured intermetallics also finds, with a wide scatter. That changes its energy above the hull only where elemental Sn is a competing phase."], "caution": "Some of these results are doubtful; see the notes after them.", "values": {"formation_energy_eV_per_atom": -0.82, "energy_above_hull_meV_per_atom": 44, "cohesive_energy_eV_per_atom": 4.5, "band_gap_eV": 0.0, "states_at_fermi_level_per_eV_per_atom": 0.56, "unenhanced_sommerfeld_coefficient_mJ_per_K2_per_mol_of_atoms": 1.32, "density_g_per_cm3": 6.09, "volume_Å3_per_atom": 30.54, "magnetic_order": "ferromagnetic", "kind_of_order_is_decided_in_this_method": false, "net_moment_μB_per_formula_unit": 0.57, "formation_energy_with_spin_orbit_eV_per_atom": -0.823, "band_gap_with_spin_orbit_eV": 0.0, "states_at_fermi_level_with_spin_orbit_per_eV_per_atom": 0.58, "dimensions_of_bonding": 3, "is_polar": false, "nearest_neighbours_Å": {"Sn–Sn": 2.98, "Sc–Sn": 3.12, "La–Sn": 3.25}, "neighbours": {"La": "6 Sn (2 at 3.25 and 4 at 3.43 Å), 4 Sc at 3.80 Å and 1 La at 3.90 Å", "Sc": "4 Sn at 3.12 Å and 8 La at 3.80 Å", "Sn": "1 Sn at 2.98 Å, 2 Sc at 3.12 Å and 6 La (2 at 3.25 and 4 at 3.43 Å)"}, "lowest_mixture_of_other_formulas": [{"formula": "La4Sn3", "space_group": "I-43d", "share_of_atoms": 0.6, "formation_energy_eV_per_atom": -0.931, "structure_is_by_analogy": true}, {"formula": "Sc5Sn3", "space_group": "P6_3/mcm", "share_of_atoms": 0.229, "formation_energy_eV_per_atom": -0.753, "structure_is_from": "the Materials Project"}, {"formula": "LaScSn", "space_group": "I4/mmm", "share_of_atoms": 0.171, "formation_energy_eV_per_atom": -0.778, "structure_is_by_analogy": true}], "energy_above_that_mixture_meV_per_atom": 44}, "structure": {"cell": {"a": 7.984, "c": 4.791}, "sites": [["La", "4g", 0.1727, 0.6727, 0], ["Sc", "2b", 0, 0, 0.5], ["Sn", "4h", 0.3678, 0.8678, 0.5]], "relaxed_in": "r²SCAN", "before_relaxation": {"source": "a calculated one from the Alexandria database", "space_group": "P4/mbm", "cell": {"a": 7.963, "c": 4.788}, "sites": [["La", "4g", 0.1724, 0.6724, 0], ["Sc", "2b", 0, 0, 0.5], ["Sn", "4h", 0.367, 0.867, 0.5]]}}, "notes_on_the_results": {"notes": ["The relaxed crystal is itself among the listed phases, one from Alexandria.", "The magnetic order is undecided, since a rougher run with opposed spins, which are slight within the atomic spheres, ended near or below parallel spins and wasn't followed up. DFT often gives a metal weak moments that the real one lacks, so this one's may not be real."]}, "run_times": {"relaxation_and_ground_state": ["The learned potential PET-MAD, first guess at the structure, which DFT may not use (10 atoms): 10 s on 4 vCPUs (AMD EPYC).", "r²SCAN single point, 6 runs (10 atoms): from 13 s (144 k-points, light settings) to 40 s (256 k-points, spin-polarised, light settings) on 4 vCPUs (AMD EPYC), summing to 2.5 min.", "r²SCAN single point, 8 runs (spin-polarised): from 16 s (20 atoms, 72 k-points, light settings) to 86 s (40 atoms, 64 k-points, light settings) on 16 vCPUs (AMD EPYC), summing to 5.0 min.", "r²SCAN relaxation (10 atoms, 128 k-points, spin-polarised, 5 steps): 23 s on 16 vCPUs (AMD EPYC).", "r²SCAN single point with band energies (10 atoms, 384 k-points, bands at 93 k-points, spin-polarised): 30 s on 16 vCPUs (AMD EPYC).", "r²SCAN single point with density of states (10 atoms, 64 k-points, 512-point k-mesh for the density of states, spin-polarised): 24 s on 16 vCPUs (AMD EPYC).", "r²SCAN+SOC single point with density of states (10 atoms, 64 k-points, 512-point k-mesh for the density of states): 81 s on 16 vCPUs (AMD EPYC).", "Together these used 2.2 vCPU-hours."]}}